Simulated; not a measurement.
{"formula": "Rb2Ba3US6", "space_group": "C2/m", "property": "effective masses", "method": {"name": "r²SCAN+rVV10 without spin–orbit coupling or phonons, as the bare bands' conductivity masses, averaged over each edge's carriers at 300 K", "program": "The DFT code and BoltzTraP2 26.3.1"}, "notes": ["A carrier's mass is the harmonic mean over directions.", "The distance to the next band is the least at one k-point, among the states within 0.1 eV of the edge.", "The masses are averaged over magnetic domains.", "The moments are held in their order, which a real crystal may have lost at 300 K. Another order, even of nearly the same energy, can halve or double a heavy mass.", "Values are capped at 50 mₑ. A heavier mass is only rough, and the interpolation's noise can make it far too light.", "In reality an actinide's 5f bands are much changed by spin–orbit coupling and by correlation, which are left out, so the figures for any edge that is made of them are only a rough guide.", "The remaining notes are on the crystal's structure and ground state.", "A partly filled 5f shell has several states in r²SCAN, and a calculation can end in one that is up to 0.1 eV per atom above the lowest, with another gap and another ranking of the magnetic orders.", "The ground state's moments on uranium are the spins alone, without the orbital moments that spin–orbit coupling brings. The real moments on uranium, and their order, may be quite different, or they may vanish.", "r²SCAN puts the filled 5f levels of uranium too high and the empty ones too low, so the real gap may be much wider than r²SCAN's.", "r²SCAN+rVV10 can choose the wrong magnetic order, or give one to a crystal that really has none."], "caution": "Some of these results are doubtful; see the notes after them.", "structure": {"cell": {"a": 7.896, "b": 13.532, "c": 7.455, "beta": 110.89}, "sites": [["Rb", "4g", 0, 0.165, 0], ["Ba", "2c", 0, 0, 0.5], ["Ba", "4h", 0, 0.3266, 0.5], ["U", "2b", 0, 0.5, 0], ["S", "4i", 0.2998, 0, 0.2337], ["S", "8j", 0.2234, 0.3548, 0.2395]], "relaxed_in": "r²SCAN+rVV10", "starting_structure": "a calculated one from the Alexandria database"}, "values": {"electron_mass_mₑ": 8.7, "electron_masses_by_direction_mₑ": {"at 3° from c": 3.3, "along b": 30, "at 3° from the normal to the bc plane": "over 50"}, "electron_density_of_states_mass_mₑ": 6.7, "effective_density_of_conduction_states_at_300_K_per_cm3": 4.3e+20, "distance_to_the_next_conduction_band_of_its_spin_eV": 0.04, "hole_mass_mₑ": 20, "hole_masses_by_direction_mₑ": {"along c": 7.0, "along b": "over 50", "normal to the bc plane": "over 50"}, "hole_density_of_states_mass_mₑ": 11, "effective_density_of_valence_states_at_300_K_per_cm3": 8.6e+20, "distance_to_the_next_valence_band_of_its_spin_eV": 0.05}, "ground_state": {"method": "r²SCAN+rVV10", "program": "dft", "energy_above_hull_meV_per_atom": 53, "magnetic_order": "antiferromagnetic", "kind_of_order_is_decided_in_this_method": false}, "notes_on_the_results": {"notes": ["Electrons: 3.30 mₑ at 3° from c, 29.9 along b and 100 at 3° from the normal to the bc plane, with a harmonic mean of 8.68. Their density-of-states mass, with all bands and valleys, is 6.70 mₑ. At the edge's own wavevector, the next band of its spin lies 0.17 eV higher. Among the states within 0.1 eV of the edge, that vertical distance falls to about 0.04 eV.", "Holes: 6.98 mₑ along c, 250 along b and 840 normal to the bc plane, with a harmonic mean of 20.2. Their density-of-states mass, with all bands and valleys, is 10.5 mₑ. At the edge's own wavevector, the next band of its spin lies 0.16 eV lower. Among the states within 0.1 eV of the edge, that vertical distance falls to about 0.05 eV.", "HSE06 puts a band edge in another valley, so the masses may differ from these.", "The gap of these bands, 0.91 eV, is well under HSE06's, 2.82, so their edges may be other states than the real ones, or have other shapes.", "The magnetic cell is twice as large as the crystal's primitive cell. That folds the bands, so the next band can be the same one, brought from another wavevector.", "The remaining notes are on the crystal's structure and ground state.", "The magnetic order is undecided, since the orders that were compared may have ended in different structures or states.", "In its magnetic order, a distortion shifts atoms by up to 0.01 Å, which is averaged out in the structure that is given."], "on_the_method": {"known_error": "We have no test on magnets or on bands as narrow as its electrons' and holes', whose masses depend strongly on the functional, and whose real carriers often hop as small polarons."}}, "run_times": {"this_property": ["r²SCAN+rVV10 single point with band energies, 4 runs (24 atoms, 90 k-points, spin-polarised): from 2.5 min (bands at 46 k-points) to 12 min (bands at 320 k-points) on 16 vCPUs (Intel Xeon), summing to 21 min.", "BoltzTraP2, band interpolation and Boltzmann transport (24 atoms, 10 bands, 227 irreducible k-points): 3 s on 4 vCPUs (AMD EPYC).", "Together these used 5.6 vCPU-hours."]}}